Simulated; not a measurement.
{"defect": "Ti in place of Hf", "place": "2.8 Å from the electrode's outer plane at interface 1", "stack": "monoclinic HfO₂(001) between TiN(111) electrodes", "series": ["Ti in place of the oxide's cation, in a stack of monoclinic HfO₂(001) between TiN(111) electrodes, by its depth", "Impurities in place of the oxide's cation at interface 1, in a stack of monoclinic HfO₂(001) between TiN(111) electrodes, by the element", "Ti in place of the oxide's cation at the interface, for monoclinic HfO₂ between electrodes, by the electrode"], "model": "The clean cell has 356 atoms and an area of 159 Å², with sides of 15.3 and 10.4 Å. It repeats the electrode and the oxide with no vacuum, so it's a shorted capacitor with two interfaces, whose outer planes of metal are 18.3 Å apart. The electrode is 7 atomic planes of rock-salt TiN(111), ending in Ti. It's strained by +2.5% and 0.0% in the plane, to fit the oxide, which has r²SCAN's lattice. The oxide has its exact formula, with no further oxygen for the electrode. From interface 1 to 2, its planes of 12 cations have 12, 24, 24, 24, 24, 24 and 12 O atoms before, between and after them. The learned potential PET-MAD annealed its faces from 2200 K, with springs that kept the electrode whole and the layers from mixing. r²SCAN took the lowest of 3 such stacks, tried 28 local disturbances on it (none of the last round lowered it by over 0.06 eV), and relaxed its atoms and period. It is one model, and a real interface has many structures.", "method": "Plane-wave PAW DFT, with waves that fade out about a cutoff of 510 eV and end at 561, a shifted 2×2×1 k-mesh and 0.2 eV of Gaussian smearing, extrapolated to none. The meta-GGA r²SCAN relaxed all the atoms. The screened hybrid HSE06, the meta-GGA LAK and the GGA PBEsol are single points on its structures. Each functional's last run had a search for lower electronic states, and a free spin unless a note says otherwise. A hybrid gives the oxide the widest gap of these, and is the least suited to the metal. The learned potential PET-MAD relaxed 13 starts at this site. r²SCAN relaxed 3 of the resulting forms. Before r²SCAN's lowest form was chosen, another learned potential relaxed 64 distortions of the best so far, and r²SCAN relaxed 2 of the new forms that it gave. The lattice is the clean stack's. Every formation energy includes r²SCAN's step to a 4×4×1 mesh, which is +0.02 eV. The oxide's band edges are its bulk's in the same functional, lined up by the potential at its inner atoms. The cell is neutral, so any charge on the defect comes from the electrodes, whose Fermi level sets it. Every value is for this cell's 6.3 × 10¹³ defects per cm², with no correction to a lone defect. Inside the oxide that density favours smaller charges, lowers a positive defect's levels and raises a negative one's. No value has vibrations or temperature.", "known_errors": "Against 10 measured barriers for electrons, in stacks with stoichiometric interfaces, HSE06 was 1.34 eV off on average (42% of their size), mostly too low. That failed our check, as it did no better between like cases than predicting no change. Against 8 measured barriers for electrons, in stacks with oxidised interfaces, HSE06 was 0.80 eV off on average (25% of their size), mostly too low. That failed our check, as it did no better between like cases than predicting no change. A defect's shift of the barrier had the measured sign in 9 of 9 cases in HSE06, as a median over sites, though 7 of those medians were under 0.1 eV. No formation energy or size of a shift was checked. Where this model's barriers differ from a real gate's, a defect inside the oxide can take another charge there, and its energy differs by about its charge times that. In r²SCAN, doubling the cell's area (at one k-point) lowered the formation energies of charged defects inside the oxide by 0.07 to 0.21 eV in HfO₂ (four cases, averaging 3.5% of their mean size) and by 0.4 to 0.5 eV in SiO₂ (three, 23%). It moved two in amorphous Al₂O₃ by −0.1 and +0.7 eV, the second of which had rebuilt the small cell's glass, and two at an interface by up to 0.06 eV. A harder search, from other random starts, agreed within 0.02 eV in 22 of 23 sampled cases, and lowered one O vacancy in a glass by 1.4 eV (23%). Both used only PET-MAD. Further starts from another learned potential lowered 5 of 50 cases by over 0.1 eV, by a median of 0.4 eV (19%) and up to 4.8, and the method says whether this case had those. No search annealed, so a lower form can still be missed, above all in a glass.", "notes": ["In PBEsol the oxide's inner atoms hold a little charge at the Fermi level, in the tails of the electrode's states or in states of their own.", "HSE06 gave no result. It ran out of memory or crashed, on the largest machine too."], "conventions": "A formation energy exchanges atoms with hcp Ti and hcp Hf. A solid element has its r²SCAN structure and no spin, and a hybrid's energy for a metal is a doubtful zero. Edges and peaks count from the Fermi level, and the near atoms' places from the defect, with z rising through the oxide from interface 1 to 2. The barrier runs from the Fermi level to the oxide's conduction edge. The bands' shift fades towards a far electrode because the two are shorted. The barrier's shift follows that of the bands back to the nearer interface, and a positive one raises the electrode's effective work function. A peak is one in the density of Kohn–Sham states on the oxide's atoms near the defect, between −5 and +2.8 eV, and isn't a charge transition level. An orbital of both spins that lay wholly on those atoms would count as two states.", "the_site_in_the_clean_stack_in_r²SCAN": [{"atom": "Hf163", "bonds_angstrom": ["O 2.05", "O 2.08", "O 2.12", "O 2.15", "O 2.18", "O 2.18"], "bader_charge": 2.51}], "formation_energy_eV": {"LAK": 0.55, "r²SCAN": 0.73, "PBEsol": 0.92}, "electron_barrier_of_the_clean_interface_eV": {"LAK": 0.58, "r²SCAN": 0.5, "PBEsol": 0.34}, "shift_of_that_barrier_eV": {"LAK": 0.14, "r²SCAN": 0.13, "PBEsol": 0.07}, "agreement_of_the_functionals": {"formation_energy": "the same sign in all, with a spread of 0.37 eV, or 50% of its mean size", "shift_of_the_barrier": "the same sign in all, with a spread of 0.07 eV, or 62% of its mean size"}, "relaxed_structure": {"r²SCAN": {"bonds_angstrom": {"Ti357": {"O151": 1.99, "O170": 2.06, "O187": 2.11, "O173": 2.15, "O180": 2.18, "O144": 2.26}}, "largest_move_of_a_host_atom_angstrom": {"within 5 Å": 0.08, "beyond": 0.05}, "near_atoms_angstrom": {"Ti357": [0.0, 0.0, 0.0], "O151": [-0.9, -0.92, -1.52], "O170": [-1.65, 1.18, 0.35], "O187": [-0.93, -0.95, 1.63], "O173": [1.51, -1.16, 1.0], "O180": [1.03, 1.45, 1.27], "O144": [0.7, 1.58, -1.46], "Ti129": [-0.8, 0.8, -2.79], "Hf194": [-2.48, 0.28, 2.14], "Hf156": [2.23, 2.51, -0.28], "Ti132": [0.69, -1.8, -2.77], "Hf192": [2.56, 0.3, 2.24], "Hf197": [0.32, -2.25, 2.59], "Hf155": [2.26, -2.6, -0.26], "O168": [3.41, 1.07, 0.46], "O206": [-1.29, 1.69, 2.99], "Ti133": [2.22, 0.88, -2.83]}}}, "other_minima_without_the_electronic_search": {"r²SCAN": [{"eV_higher": 0.46, "bonded_to": "six O", "spin_in_the_oxide_muB": 1.5}, {"eV_higher": 0.98, "bonded_to": "five O", "spin_in_the_oxide_muB": 1.0}]}, "electrons": {"LAK": {"oxide_edges_nearest_the_defect_in_the_clean_stack_eV": {"valence": -4.19, "conduction": 0.61}, "those_edges_as_the_layer_of_defects_shifts_them_eV": {"valence": -4.14, "conduction": 0.66}, "peaks_that_it_adds_in_that_gap": [{"eV": -0.52, "state": "filled", "states_on_the_near_atoms": 0.9, "mostly_on": ["Ti357"]}], "bader_electrons_gained_by_the_electrode": -0.11, "bader_charges": {"Ti357": 1.94, "O151": -1.43, "O170": -1.35, "O187": -1.36, "O173": -1.41, "O180": -1.4, "O144": -1.47}, "their_changes_from_the_clean_stack": {"O151": 0.02, "O170": 0.03, "O187": 0.02, "O173": 0.01, "O180": 0.02, "O144": 0.02}, "spin_on_the_near_atoms_muB": 1.05, "shift_of_the_oxide's_bands_eV_by_distance_from_that_interface": {"4 Å": 0.06, "7 Å": 0.09, "9 Å": 0.08, "12 Å": 0.06, "15 Å": 0.03}}, "r²SCAN": {"oxide_edges_nearest_the_defect_in_the_clean_stack_eV": {"valence": -4.06, "conduction": 0.52}, "those_edges_as_the_layer_of_defects_shifts_them_eV": {"valence": -4.02, "conduction": 0.57}, "peaks_that_it_adds_in_that_gap": [{"eV": -0.39, "state": "filled", "states_on_the_near_atoms": 0.9, "mostly_on": ["Ti357"]}], "bader_electrons_gained_by_the_electrode": -0.12, "bader_charges": {"Ti357": 1.91, "O151": -1.41, "O170": -1.32, "O187": -1.34, "O173": -1.39, "O180": -1.38, "O144": -1.45}, "their_changes_from_the_clean_stack": {"O151": 0.02, "O170": 0.03, "O187": 0.02, "O173": 0.01, "O180": 0.02, "O144": 0.02}, "spin_on_the_near_atoms_muB": 1.02, "shift_of_the_oxide's_bands_eV_by_distance_from_that_interface": {"4 Å": 0.05, "7 Å": 0.08, "9 Å": 0.07, "12 Å": 0.05, "15 Å": 0.03}}, "PBEsol": {"oxide_edges_nearest_the_defect_in_the_clean_stack_eV": {"valence": -3.61, "conduction": 0.37}, "those_edges_as_the_layer_of_defects_shifts_them_eV": {"valence": -3.58, "conduction": 0.39}, "peaks_that_it_adds_in_that_gap": [{"eV": 0.12, "state": "at the Fermi level", "states_on_the_near_atoms": 1.7, "mostly_on": ["Ti357"]}], "bader_electrons_gained_by_the_electrode": -0.14, "bader_charges": {"Ti357": 1.86, "O151": -1.35, "O170": -1.27, "O187": -1.28, "O173": -1.34, "O180": -1.32, "O144": -1.4}, "their_changes_from_the_clean_stack": {"O151": 0.02, "O170": 0.03, "O187": 0.03, "O173": 0.01, "O180": 0.02, "O144": 0.02}, "spin_on_the_near_atoms_muB": 0.69, "shift_of_the_oxide's_bands_eV_by_distance_from_that_interface": {"4 Å": 0.03, "7 Å": 0.05, "9 Å": 0.04, "12 Å": 0.03, "15 Å": 0.02}}}, "run_times": ["search of the defect's forms with the learned potential PET-MAD (356 atoms): 210 s on 16 vCPUs (AMD EPYC).", "relaxation with r²SCAN, 6 runs (356 atoms): 173 to 5,732 s each on 32 vCPUs (AMD EPYC, AMD EPYC 9755).", "single point with r²SCAN (356 atoms): 2,931 s on 32 vCPUs (AMD EPYC).", "relaxations with a learned potential, and not DFT (356 atoms): 12 s on one shared H100.", "relaxation with r²SCAN, 2 runs (356 atoms): 65 to 85 s each on one H100.", "single point with r²SCAN, 2 runs (356 atoms): 120 to 130 s each on one H100.", "single point with r²SCAN (356 atoms): 140 s on one H200.", "single point with HSE06 (356 atoms): 3,213 s on one H200.", "single point with HSE06, with no result as it ran out of memory: 1,096 s on one H100.", "run in the DFT code that needed a larger machine (356 atoms): 8,615 s on 60 vCPUs (AMD EPYC).", "single point with LAK (356 atoms): 3,915 s on 32 vCPUs (AMD EPYC).", "single point with LAK (356 atoms): 161 s on one H100.", "single point with PBEsol (356 atoms): 675 s on 32 vCPUs (AMD EPYC).", "single point with PBEsol (356 atoms): 47 s on one H100."]}